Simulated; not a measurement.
{"formula": "Ta4MnGe", "space_group": "P4/mcc", "property": "orbital make-up of the electronic states", "method": {"name": "r²SCAN, with Löwdin's projections of the states", "program": "our DFT code", "known_error": "In our tests on 61 crystals, our DFT code and VASP agreed within 0.05 eV on a centre and 1 point on a share nine times in ten, but another choice of orbitals often changes a share by 10 to 60% of itself, and typically moves a centre by 0.1 eV, or by 0.3 for an early metal's d and 0.7 for a metal's p."}, "notes": ["Our DFT code projects the states on free atoms' orbitals, made orthogonal by Löwdin's method, and our own script averages over energy, so counts and shares are approximate.", "A shell's centre is the mean energy of the middle 80% of its filled states, over all its element's atoms, and its marks are the means around their 10% and 90% points. Its count includes its share of the bonds, so a formally empty shell has one too.", "Energies are from the Fermi level, and states are counted down to −12 eV, or −17 for Ta 5d, Ge 4s and Ge 4p. A shell may have gaps between its marks, so its centre is a mean and needn't be a level. Weight in a distant band can pull a mark far out, and the centre too.", "Densities of states are of both spins, and are converged to about 5%, except beside narrow peaks and in dips. Those at the Fermi level are averaged over about 0.1 eV, so beside a steep edge they take in its tail.", "The rest of the states lies in shells that aren't named, such as most elements' outer s, or in no orbital, as between the atoms. Most metals' empty p shells aren't projected on, so their neighbours' counts and shares take in part of that weight.", "These states are calculated without spin–orbit coupling, which would split Ta 5d.", "The remaining notes are on the crystal's structure and ground state.", "r²SCAN can give a metal moments that are too large, or that the real one lacks, and can choose the wrong order."], "values": {"filled_shells": {"Ta 5d": {"electrons_per_atom": 4.0, "centre_eV": -2.16, "lower_mark_eV": -4.6, "upper_mark_eV": -0.5}, "Mn 3d": {"electrons_per_atom": 5.7, "centre_eV": -2.31, "lower_mark_eV": -3.8, "upper_mark_eV": -0.7}, "Ge 4s": {"electrons_per_atom": 1.3, "centre_eV": -9.84, "lower_mark_eV": -12.2, "upper_mark_eV": -4.1}, "Ge 4p": {"electrons_per_atom": 3.1, "centre_eV": -4.18, "lower_mark_eV": -8.1, "upper_mark_eV": -1.5}}, "states_at_the_fermi_level_per_eV_per_atom": 0.67, "mean_states_per_eV_per_atom_in_ranges_from_the_fermi_level": {"−1.5 to 0 eV": 0.94, "−0.3 to 0 eV": 0.71, "0 to 0.3 eV": 0.57, "0 to 1.5 eV": 0.69}, "shares_at_the_fermi_level_percent": {"Ta 5d": 68, "Mn 3d": 16, "Ge 4p": 3, "the rest": 13}, "states_at_the_fermi_level_per_eV_per_atom_of_its_element": {"Ta 5d": 0.68, "Mn 3d": 0.65, "Ge 4s": 0.013, "Ge 4p": 0.11}}, "structure": {"cell": {"a": 6.248, "c": 5.104}, "sites": [["Ta", "8m", 0.1491, 0.3309, 0], ["Mn", "2a", 0, 0, 0.25], ["Ge", "2c", 0.5, 0.5, 0.25]], "relaxed_in": "r²SCAN", "starting_structure": "a calculated one from the Alexandria database"}, "ground_state": {"method": "r²SCAN", "program": "our DFT code", "energy_above_hull_meV_per_atom": 83, "magnetic_order": "antiferromagnetic"}, "notes_on_the_results": {"notes": ["Within 1.5 eV of the Fermi level the density of states, per eV and atom and averaged over about 0.1 eV, is highest (1.19) at −1.15 eV. Within 1.5 eV of the Fermi level it is lowest (0.46) at +0.50 eV."]}, "run_times": {"this_property": ["Our DFT code, r²SCAN single point with density of states (24 atoms, 112 k-points, 832-point k-mesh for the density of states, spin-polarised): 1.7 min on 16 vCPUs (AMD EPYC)."]}}